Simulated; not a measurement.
{"formula": "LiYSe2", "space_group": "R-3m", "property": "Seebeck coefficient against doping and temperature", "of": {"carriers": "holes"}, "method": {"name": "Boltzmann equation at a constant relaxation time, on HSE06's bands with spin–orbit coupling, as our own script fitted them to its levels and r²SCAN's", "program": "The DFT code and BoltzTraP2 26.3.1", "known_error": "In our only tests with gaps over 1 eV in r²SCAN, on three oxides and TiCoSb, whose gaps reach 2.2 eV, it fell short of all 14 measured coefficients, typically by a third."}, "notes": ["BoltzTraP2 interpolated the bands from 272 k-points that symmetry leaves distinct, and misses further points near the edges by about 1 meV.", "Each mass is that of one parabolic band with as many holes and the same conductivity or Seebeck coefficient.", "The values without an axis are for grains of all orientations side by side.", "While one sign of carrier conducts, the coefficient depends on how the relaxation time changes with energy, and not on its length. The second set of values has scattering in proportion to the density of states, which in doped crystals missed measurements by more, nearly always falling short, and sometimes had the wrong sign.", "Doping only moves the Fermi level in the static crystal's bands, which is crude at 10²¹ per cm³. Phonon drag and polarons are left out, and whether the crystal can be so doped or so heated isn't calculated.", "The remaining notes are on the crystal's structure and ground state.", "The gap in r²SCAN is typically 20 to 30% too narrow, by our tests."], "caution": "The crystal's structure or ground state is in some doubt; see the notes after the results.", "values": {"net_doping_per_cm3": [1e+18, 1e+19, 1e+20, 1e+21], "seebeck_coefficient_microvolt_per_K": {"300 K": [508, 312, 139, 40], "600 K": [609, 411, 223, 77], "900 K": [667, 469, 276, 111]}, "seebeck_coefficient_with_scattering_by_density_of_states_microvolt_per_K": {"300 K": [450, 257, 94, 19], "600 K": [548, 351, 167, 40], "900 K": [604, 406, 215, 61]}, "seebeck_coefficient_by_axis_microvolt_per_K": {"a": {"300 K": [551, 355, 177, 47], "600 K": [652, 454, 259, 88], "900 K": [701, 503, 306, 124]}, "c": {"300 K": [488, 292, 114, 25], "600 K": [574, 376, 187, 53], "900 K": [627, 429, 236, 82]}}, "conductivity_over_relaxation_time_1e18_per_ohm_m_s": {"300 K": [0.036, 0.35, 3.3, 30], "600 K": [0.033, 0.33, 3.2, 29], "900 K": [0.031, 0.31, 3.1, 28]}, "conductivity_over_relaxation_time_by_axis_1e18_per_ohm_m_s": {"a": {"300 K": [0.017, 0.17, 2.0, 30], "600 K": [0.022, 0.23, 2.4, 29], "900 K": [0.025, 0.25, 2.6, 28]}, "c": {"300 K": [0.074, 0.72, 6.0, 29], "600 K": [0.054, 0.54, 4.9, 28], "900 K": [0.043, 0.43, 4.0, 26]}}, "fermi_level_below_the_valence_band_top_eV": {"300 K": [-0.09, -0.03, 0.06, 0.27], "600 K": [-0.23, -0.11, 0.02, 0.26], "900 K": [-0.4, -0.22, -0.03, 0.24]}, "conductivity_mass_in_electron_masses": {"300 K": [0.79, 0.8, 0.84, 0.95], "600 K": [0.85, 0.86, 0.87, 0.98], "900 K": [0.9, 0.91, 0.92, 1.0]}, "seebeck_mass_in_electron_masses": {"300 K": [1.1, 1.1, 1.2, 1.3], "600 K": [1.2, 1.2, 1.3, 1.3], "900 K": [1.3, 1.3, 1.3, 1.4]}, "highest_power_factor_over_relaxation_time_1e10_W_per_m_K2_s": {"300 K": 6.7, "600 K": 20, "900 K": 35}, "doping_at_that_power_factor_per_cm3": {"300 K": 2e+20, "600 K": 4e+20, "900 K": 6e+20}, "seebeck_coefficient_at_that_power_factor_microvolt_per_K": {"300 K": 96, "600 K": 129, "900 K": 139}, "with_a_coefficient_of_at_least_100_microvolt_per_K": {"highest_power_factor_over_relaxation_time_1e10_W_per_m_K2_s": {"300 K": 6.7}, "doping_at_that_power_factor_per_cm3": {"300 K": 2e+20}, "seebeck_coefficient_at_that_power_factor_microvolt_per_K": {"300 K": 102}}, "gap_of_these_bands_eV": 2.28}, "structure": {"cell": {"a": 4.063, "c": 19.479}, "sites": [["Li", "3a", 0, 0, 0], ["Y", "3b", 0, 0, 0.5], ["Se", "6c", 0, 0, 0.2506]], "relaxed_in": "r²SCAN", "starting_structure": "a calculated one from the Materials Project"}, "ground_state": {"method": "r²SCAN", "program": "dft", "energy_above_hull_meV_per_atom": 0, "magnetic_order": "none"}, "notes_on_the_results": {"notes": ["The bands are r²SCAN's, corrected by a fit to HSE06's own levels at 58 k-points. Near the edges the fit misses a point that is left out of it by about 1 meV, on average.", "The bands have a gap of 2.28 eV, against a gap of 1.89 eV in r²SCAN with spin–orbit coupling.", "Within 0.3 eV of their top, the valence bands have maxima at Γ (one valley) and at Γ (one valley, 0.09 eV lower).", "The highest power factor is sought among the dopings of 10¹⁷ to 10²¹ per cm³ that give the coefficient the carriers' own sign, and leave the Fermi level within 0.5 eV of the gap. At 300 K its coefficient is under 100 μV/K in size, so the carriers' own conduction of heat would leave a poor thermoelectric.", "The remaining notes are on the crystal's structure and ground state.", "Learned potentials relaxed some other structures of this formula and put them higher, and DFT didn't calculate them, so one may still be lower."]}, "run_times": {"this_property": ["r²SCAN+SOC single point with band energies, 2 runs (4 atoms, 108 k-points): 6 s (bands at 10 k-points) and 18 s (bands at 58 k-points) on 4 vCPUs.", "r²SCAN+SOC single point with band energies, 2 runs (4 atoms, 108 k-points): 9 s (bands at 117 k-points) and 10 s (bands at 137 k-points) on 16 vCPUs (AMD EPYC).", "Gaussian-process model of a hybrid's correction to the bands, 3 runs: 1 to 2 s each on 4 vCPUs (AMD EPYC), summing to 5 s.", "HSE06+SOC single point with band energies, 2 runs (4 atoms, 64 k-points, light settings): 41 s (bands at 28 k-points) and 42 s (bands at 20 k-points) on 16 vCPUs (AMD EPYC).", "BoltzTraP2, band interpolation and Boltzmann transport (4 atoms, 4 bands, 272 irreducible k-points): 7 s on 4 vCPUs (AMD EPYC).", "BoltzTraP2, band interpolation and search for valleys (4 atoms, 4 bands, 272 irreducible k-points): 6 s on 4 vCPUs (AMD EPYC).", "Together these used 30 vCPU-minutes."]}}